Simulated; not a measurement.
{"series": "Core levels after a step on bare Ru(0001): MoO₂Cl₂ dissociates at its bond to L", "what_changes": "which ligand L reacts", "about": "These values are gathered from the members' own records, and the series may have further members that aren't given here. A pair of members is compared in the methods that have both. The methods disagree on it if two put it in opposite orders, each by more than any stated margin, and it's otherwise too close to tell if one is within that margin. Signs are counted likewise. A percentage is null where the mean size is within the margin. Agreement between methods doesn't show that they're right.", "quantities": [{"quantity": "Mo 3d5/2 binding energy from the Fermi level, in eV", "methods_and_checks": ["Plane-wave PAW DFT in VASP 6.6.1, as the difference of total energies with and without a core hole, corrected on a surface for the hole's periodic images. Each functional takes the same structure, which r²SCAN+rVV10 in our DFT code relaxed, mostly from a learned potential's proposal. Each element's binding energies are tied to one measured line, so the functionals' agreement on their size shows little, and it's their changes between members that test them. The runs have a frozen core, and on our test molecules r²SCAN's 2p shifts of Al, Si, P and S were on average 6 to 7% larger than all-electron PySCF's, by up to 0.6 eV, and some metals' were off by as large a share or more. A small shift whose initial- and final-state parts nearly cancel can be off by a larger one. A member with unlike atoms of an element gives the sort that its note names. Unless the quantity names an element, that atom can be of another element from one member to the next, as the one that binds comes first. Outside metals each face has its own zero, its vacuum level, so a change of binding energy between faces includes that of their potentials, and spectra wouldn't show it as it stands. Members can differ in their site and coverage, and their own records have the known errors."], "members": [{"member": "Cl", "note": "3d5/2 of Mo in ClMoO2, bonded to 2 O and Cl, and to Ru of the surface; its sort is unchecked against measurements", "r²SCAN": 229.41, "RPBE": 229.25, "PBEsol": 229.22}, {"member": "O", "note": "3d5/2 of Mo in Cl2MoO, bonded to O and 2 Cl, and to 2 Ru of the surface; its own record has a doubt; its sort is unchecked against measurements", "r²SCAN": 229.02, "RPBE": 228.89, "PBEsol": 228.88}], "agreement": {"margin": 0.1, "all methods": {"on_each_member's_sign": {"agree": 2, "disagree": 0}, "on_each_pair's_order": {"agree": 1, "disagree": 0}}, "RPBE against r²SCAN": {"on_each_member's_sign": {"agree": 2, "disagree": 0}, "on_each_pair's_order": {"agree": 1, "disagree": 0}, "mean_difference": -0.145, "mean_absolute_difference_as_percent_of_the_mean_size": 0.1, "mean_absolute_difference_in_changes_between_members_as_percent_of_their_mean_size": 7.7}, "PBEsol against r²SCAN": {"on_each_member's_sign": {"agree": 2, "disagree": 0}, "on_each_pair's_order": {"agree": 1, "disagree": 0}, "mean_difference": -0.165, "mean_absolute_difference_as_percent_of_the_mean_size": 0.1, "mean_absolute_difference_in_changes_between_members_as_percent_of_their_mean_size": 12.8}}}, {"quantity": "Cl 2p3/2 binding energy from the Fermi level, in eV", "methods_and_checks": ["Plane-wave PAW DFT in VASP 6.6.1, as the difference of total energies with and without a core hole, corrected on a surface for the hole's periodic images. Each functional takes the same structure, which r²SCAN+rVV10 in our DFT code relaxed, mostly from a learned potential's proposal. Each element's binding energies are tied to one measured line, so the functionals' agreement on their size shows little, and it's their changes between members that test them. The runs have a frozen core, and on our test molecules r²SCAN's 2p shifts of Al, Si, P and S were on average 6 to 7% larger than all-electron PySCF's, by up to 0.6 eV, and some metals' were off by as large a share or more. A small shift whose initial- and final-state parts nearly cancel can be off by a larger one. A member with unlike atoms of an element gives the sort that its note names. Unless the quantity names an element, that atom can be of another element from one member to the next, as the one that binds comes first. Outside metals each face has its own zero, its vacuum level, so a change of binding energy between faces includes that of their potentials, and spectra wouldn't show it as it stands. Members can differ in their site and coverage, and their own records have the known errors."], "members": [{"member": "Cl", "note": "2p3/2 of Cl, bonded to 3 Ru of the surface; its sort is unchecked against measurements", "r²SCAN": 198.79, "RPBE": 198.86, "PBEsol": 198.92}, {"member": "O", "note": "2p3/2 of Cl in Cl2MoO, bonded to Mo, and to Ru of the surface; its own record has a doubt; its sort is unchecked against measurements", "r²SCAN": 198.86, "RPBE": 198.89, "PBEsol": 198.92}], "agreement": {"margin": 0.1, "all methods": {"on_each_member's_sign": {"agree": 2, "disagree": 0}, "on_each_pair's_order": {"agree": 0, "disagree": 0, "too_close_to_tell": 1}}, "RPBE against r²SCAN": {"on_each_member's_sign": {"agree": 2, "disagree": 0}, "on_each_pair's_order": {"agree": 0, "disagree": 0, "too_close_to_tell": 1}, "mean_difference": 0.05, "mean_absolute_difference_as_percent_of_the_mean_size": 0.0, "mean_absolute_difference_in_changes_between_members_as_percent_of_their_mean_size": null}, "PBEsol against r²SCAN": {"on_each_member's_sign": {"agree": 2, "disagree": 0}, "on_each_pair's_order": {"agree": 0, "disagree": 0, "too_close_to_tell": 1}, "mean_difference": 0.095, "mean_absolute_difference_as_percent_of_the_mean_size": 0.0, "mean_absolute_difference_in_changes_between_members_as_percent_of_their_mean_size": null}}}, {"quantity": "O 1s binding energy from the Fermi level, in eV", "methods_and_checks": ["Plane-wave PAW DFT in VASP 6.6.1, as the difference of total energies with and without a core hole, corrected on a surface for the hole's periodic images. Each functional takes the same structure, which r²SCAN+rVV10 in our DFT code relaxed, mostly from a learned potential's proposal. Each element's binding energies are tied to one measured line, so the functionals' agreement on their size shows little, and it's their changes between members that test them. The runs have a frozen core, and on our test molecules r²SCAN's 2p shifts of Al, Si, P and S were on average 6 to 7% larger than all-electron PySCF's, by up to 0.6 eV, and some metals' were off by as large a share or more. A small shift whose initial- and final-state parts nearly cancel can be off by a larger one. A member with unlike atoms of an element gives the sort that its note names. Unless the quantity names an element, that atom can be of another element from one member to the next, as the one that binds comes first. Outside metals each face has its own zero, its vacuum level, so a change of binding energy between faces includes that of their potentials, and spectra wouldn't show it as it stands. Members can differ in their site and coverage, and their own records have the known errors."], "members": [{"member": "Cl", "note": "1s of O in ClMoO2, bonded to Mo, and to Ru of the surface; its sort is unchecked against measurements", "r²SCAN": 529.96, "RPBE": 530.01, "PBEsol": 530.2}, {"member": "O", "note": "1s of O, bonded to 3 Ru of the surface; its own record has a doubt; its sort is unchecked against measurements", "r²SCAN": 530.36, "RPBE": 530.46, "PBEsol": 530.68}], "agreement": {"margin": 0.1, "all methods": {"on_each_member's_sign": {"agree": 2, "disagree": 0}, "on_each_pair's_order": {"agree": 1, "disagree": 0}}, "RPBE against r²SCAN": {"on_each_member's_sign": {"agree": 2, "disagree": 0}, "on_each_pair's_order": {"agree": 1, "disagree": 0}, "mean_difference": 0.075, "mean_absolute_difference_as_percent_of_the_mean_size": 0.0, "mean_absolute_difference_in_changes_between_members_as_percent_of_their_mean_size": 12.5}, "PBEsol against r²SCAN": {"on_each_member's_sign": {"agree": 2, "disagree": 0}, "on_each_pair's_order": {"agree": 1, "disagree": 0}, "mean_difference": 0.28, "mean_absolute_difference_as_percent_of_the_mean_size": 0.1, "mean_absolute_difference_in_changes_between_members_as_percent_of_their_mean_size": 20.0}}}, {"quantity": "shift from the substrate's own line, of a surface atom that the species has changed, in eV", "methods_and_checks": ["Plane-wave PAW DFT in VASP 6.6.1, as the difference of total energies with and without a core hole, corrected on a surface for the hole's periodic images. Each functional takes the same structure, which r²SCAN+rVV10 in our DFT code relaxed, mostly from a learned potential's proposal. Each element's binding energies are tied to one measured line, so the functionals' agreement on their size shows little, and it's their changes between members that test them. The runs have a frozen core, and on our test molecules r²SCAN's 2p shifts of Al, Si, P and S were on average 6 to 7% larger than all-electron PySCF's, by up to 0.6 eV, and some metals' were off by as large a share or more. A small shift whose initial- and final-state parts nearly cancel can be off by a larger one. A member with unlike atoms of an element gives the sort that its note names. Unless the quantity names an element, that atom can be of another element from one member to the next, as the one that binds comes first. Outside metals each face has its own zero, its vacuum level, so a change of binding energy between faces includes that of their potentials, and spectra wouldn't show it as it stands. Members can differ in their site and coverage, and their own records have the known errors."], "members": [{"member": "Cl", "note": "3d5/2 of surface Ru bonded to 9 Ru, and to O of the species; its sort is unchecked against measurements", "r²SCAN": -0.1, "RPBE": -0.09, "PBEsol": -0.07}, {"member": "O", "note": "3d5/2 of surface Ru bonded to 9 Ru, and to O of the species; its own record has a doubt; its sort is unchecked against measurements", "r²SCAN": -0.09, "RPBE": -0.1, "PBEsol": -0.08}], "agreement": {"margin": 0.1, "all methods": {"on_each_member's_sign": {"agree": 0, "disagree": 0, "too_close_to_tell": 2}, "on_each_pair's_order": {"agree": 0, "disagree": 0, "too_close_to_tell": 1}}, "RPBE against r²SCAN": {"on_each_member's_sign": {"agree": 0, "disagree": 0, "too_close_to_tell": 2}, "on_each_pair's_order": {"agree": 0, "disagree": 0, "too_close_to_tell": 1}, "mean_difference": 0.0, "mean_absolute_difference_as_percent_of_the_mean_size": null, "mean_absolute_difference_in_changes_between_members_as_percent_of_their_mean_size": null}, "PBEsol against r²SCAN": {"on_each_member's_sign": {"agree": 0, "disagree": 0, "too_close_to_tell": 2}, "on_each_pair's_order": {"agree": 0, "disagree": 0, "too_close_to_tell": 1}, "mean_difference": 0.02, "mean_absolute_difference_as_percent_of_the_mean_size": null, "mean_absolute_difference_in_changes_between_members_as_percent_of_their_mean_size": null}}}]}